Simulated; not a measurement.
{"formula": "AgBi2F12", "space_group": "P-1", "property": "electronic permittivity and Born charges", "method": {"name": "HSE06 perturbation theory, with the ions held, on the structure from r²SCAN+rVV10, in its magnetic order", "program": "dft", "known_error": "In our tests of HSE06 on 15 magnetic insulators, beside four in which it gave no value or didn't finish, the electronic permittivity was typically 6% from the measured one, and no crystal's mean error was much over 10%, except in two compounds of Eu, whose values were 20 and 51% too high, but no tested crystal was made of layers or chains or had a moment on a 4d or 5d metal."}, "notes": ["The indices and the reflectance, at normal incidence, hold well below the gap and above the vibrations, and the polarisability is by Clausius and Mossotti's relation. A single permittivity is a mean over directions, and the single index and the reflectance follow from the mean electronic permittivity. The principal indices are listed lowest first, and the birefringence is their spread.", "Tensors have x along a and y in the plane of a and b, and a Born tensor is that of the atom at its site's listed position, with a row for each direction of the field. An element's sites are numbered in the structure's order.", "The structure's stability wasn't tested in HSE06.", "The values leave out spin–orbit coupling.", "The remaining notes are on the crystal's structure and ground state.", "Without a U, the gap in r²SCAN+rVV10 of a compound with moments on an open d shell can be several times too narrow.", "r²SCAN+rVV10 can choose the wrong magnetic order, or give one to a crystal that really has none."], "caution": "Some of these results are doubtful; see the notes after them.", "values": {"electronic_permittivity": 2.65, "refractive_index": 1.63, "principal_refractive_indices": [1.58, 1.64, 1.658], "birefringence": 0.078, "reflectance_below_the_gap": 0.057, "electronic_polarisability_Å3_per_formula_unit": 18.1, "electronic_permittivity_tensor": [[2.61, 0.02, -0.09], [0.02, 2.74, 0.03], [-0.09, 0.03, 2.58]], "born_charges_e": [{"site": "Ag", "mean": 2.46, "tensor": [[2.34, 0.19, -0.12], [0.01, 2.96, 0.17], [-0.61, 0.06, 2.09]]}, {"site": "Bi", "mean": 4.34, "tensor": [[4.17, 0.08, -0.44], [0.31, 4.26, 0.09], [0.19, 0.23, 4.59]]}, {"site": "F1", "mean": -0.77, "tensor": [[-0.85, 0.13, 0.05], [0.17, -0.79, -0.07], [-0.05, 0, -0.67]]}, {"site": "F2", "mean": -0.81, "tensor": [[-0.77, -0.17, -0.08], [-0.16, -0.79, -0.11], [-0.18, -0.21, -0.88]]}, {"site": "F3", "mean": -1.1, "tensor": [[-1.12, -0.53, 0.6], [-0.53, -1.03, 0.59], [0.43, 0.42, -1.14]]}, {"site": "F4", "mean": -1.12, "tensor": [[-0.65, 0.01, 0], [-0.04, -1.61, -0.84], [-0.05, -0.69, -1.09]]}, {"site": "F5", "mean": -0.81, "tensor": [[-0.71, -0.03, 0.17], [-0.06, -0.68, 0.06], [0.2, 0.09, -1.04]]}, {"site": "F6", "mean": -0.97, "tensor": [[-1.25, 0.41, -0.24], [0.31, -0.84, 0.19], [-0.24, 0.13, -0.82]]}]}, "structure": {"cell": {"a": 5.022, "b": 5.493, "c": 8.687, "alpha": 76.87, "beta": 89.71, "gamma": 66.81}, "sites": [["Ag", "1a", 0, 0, 0], ["Bi", "2i", 0.2293, 0.5283, 0.7188], ["F", "2i", 0.1854, 0.2384, 0.2785], ["F", "2i", 0.1668, 0.2657, 0.6167], ["F", "2i", 0.1946, 0.2806, 0.9344], ["F", "2i", 0.2959, 0.7486, 0.8712], ["F", "2i", 0.3133, 0.7605, 0.5342], ["F", "2i", 0.3457, 0.7027, 0.2207]], "relaxed_in": "r²SCAN+rVV10", "starting_structure": "a measured one from the Crystallography Open Database"}, "ground_state": {"method": "r²SCAN+rVV10", "program": "dft", "energy_above_hull_meV_per_atom": 0, "magnetic_order": "antiferromagnetic"}, "notes_on_the_results": {"notes": ["Light that passes straight through the layers has indices of 1.615 and 1.658, which differ by 0.043.", "Where the gap without exact exchange is narrow or closed, as it is here, HSE06's electronic permittivity can be far off. In our test on PbS, as HSE06 relaxed it, it was 24% too low.", "The remaining notes are on the crystal's structure and ground state.", "Its volume ends 6% smaller than in the measured structure from which it began. The calculation leaves out thermal and zero-point expansion."]}, "run_times": {"this_property": ["HSE06 single point (30 atoms, 24 k-points, spin-polarised): 96 s on 16 vCPUs (AMD EPYC).", "HSE06 DFPT permittivity and Born charges with their ground state (30 atoms, 24 k-points, spin-polarised): 53 min on 32 vCPUs (AMD EPYC).", "Together these used 29 vCPU-hours."]}}